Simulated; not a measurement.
{"series": "CCHCHCHCHC* + O* → CCHCHCCHC* + OH*, on the clean faces of conductors", "what_changes": "the face", "about": "These values are gathered from the members' own records, and the series may have further members that aren't given here. A pair of members is compared in the methods that have both. The methods disagree on it if two put it in opposite orders, each by more than any stated margin, and it's otherwise too close to tell if one is within that margin. Signs are counted likewise. A percentage is null where the mean size is within the margin. Agreement between methods doesn't show that they're right.", "quantities": [{"quantity": "the reaction's energy, in eV", "methods_and_checks": ["Plane-wave PAW DFT. rev-vdW-DF2 made the structures and vibrations, from starts that learned potentials proposed, and r²SCAN+rVV10, optB88-vdW and RPBE are single points on those structures. optB88-vdW is close kin to rev-vdW-DF2, so their agreement shows little, and RPBE has no dispersion, so it binds large fragments too weakly. A star marks what is adsorbed. Each fragment is alone in its cell on a clean face, where a film that grows is crowded and rough. Energies are electronic, with no zero-point energy unless they say so. Against 9 binding energies of H, O and small molecules on Ru, Rh and Ir, derived from measurements, the mean absolute error was 0.33 eV (29% of the mean size) in rev-vdW-DF2, 0.49 (43%) in r²SCAN+rVV10, 0.33 (29%) in optB88-vdW and 0.29 (25%) in RPBE. In rev-vdW-DF2, all of them were too strong. RPBE's error is mostly that of NH₃ and two alkanes, which it binds too weakly or not at all. In rev-vdW-DF2, 7 differences between them of over 0.2 eV (0.61 on average) were 25% off, and 100% had the right sign. So rev-vdW-DF2 missed our pass mark (0.2 eV and 25%, with differences under 50% off and 85% right in sign). Trends between faces are barely tested. No measured case had a halogen, a precursor or a large ligand, or was on Mo or a compound."], "members": [{"member": "Rh(111)", "rev-vdW-DF2": 0.44, "r²SCAN+rVV10": 0.37, "optB88-vdW": 0.54, "RPBE": 0.59}, {"member": "Ru(0001)", "rev-vdW-DF2": 0.44, "r²SCAN+rVV10": 0.51, "optB88-vdW": 0.52, "RPBE": 0.48}, {"member": "Ru(10-11)", "rev-vdW-DF2": 0.12, "r²SCAN+rVV10": 0.08, "optB88-vdW": 0.11, "RPBE": 0.14}], "agreement": {"margin": 0.05, "all methods but RPBE": {"on_each_member's_sign": {"agree": 3, "disagree": 0}, "on_each_pair's_order": {"agree": 2, "disagree": 0, "too_close_to_tell": 1}}, "all methods": {"on_each_member's_sign": {"agree": 3, "disagree": 0}, "on_each_pair's_order": {"agree": 2, "disagree": 1}}, "r²SCAN+rVV10 against rev-vdW-DF2": {"on_each_member's_sign": {"agree": 3, "disagree": 0}, "on_each_pair's_order": {"agree": 2, "disagree": 0, "too_close_to_tell": 1}, "mean_difference": -0.0133, "mean_absolute_difference_as_percent_of_the_mean_size": 18.0, "mean_absolute_difference_in_changes_between_members_as_percent_of_their_mean_size": 43.8}, "optB88-vdW against rev-vdW-DF2": {"on_each_member's_sign": {"agree": 3, "disagree": 0}, "on_each_pair's_order": {"agree": 2, "disagree": 0, "too_close_to_tell": 1}, "mean_difference": 0.0567, "mean_absolute_difference_as_percent_of_the_mean_size": 19.0, "mean_absolute_difference_in_changes_between_members_as_percent_of_their_mean_size": 34.4}, "RPBE against rev-vdW-DF2": {"on_each_member's_sign": {"agree": 3, "disagree": 0}, "on_each_pair's_order": {"agree": 2, "disagree": 0, "too_close_to_tell": 1}, "mean_difference": 0.07, "mean_absolute_difference_as_percent_of_the_mean_size": 21.0, "mean_absolute_difference_in_changes_between_members_as_percent_of_their_mean_size": 40.6}}}, {"quantity": "the barrier, as the rise from the reactants to the highest of them, the top and the products, in eV", "methods_and_checks": ["Plane-wave PAW DFT. rev-vdW-DF2 made the structures and vibrations, from starts that learned potentials proposed, and r²SCAN+rVV10, optB88-vdW and RPBE are single points on those structures. optB88-vdW is close kin to rev-vdW-DF2, so their agreement shows little, and RPBE has no dispersion, so it binds large fragments too weakly. A star marks what is adsorbed. Each fragment is alone in its cell on a clean face, where a film that grows is crowded and rough. Energies are electronic, with no zero-point energy unless they say so. Against 15 barriers of small molecules on Ru, Rh, Ir and NiAl, derived from measurements (three are those of functionals that match molecular beams, one of them RPBE), the mean absolute error was 0.41 eV (46% of the mean size) in rev-vdW-DF2, 0.50 (55%) in r²SCAN+rVV10, 0.35 (39%) in optB88-vdW and 0.16 (18%) in RPBE. On average rev-vdW-DF2 put the 7 from the gas 0.56 eV (77%) too low, the 5 splittings on the surface 0.29 eV (31%) too low and the 3 recombinations 0.28 eV (22%) too high. In rev-vdW-DF2, 29 differences between them of over 0.2 eV (0.87 on average) were 58% off, and 86% had the right sign. So rev-vdW-DF2 missed our pass mark (0.2 eV and 25%, with differences under 50% off and 85% right in sign). RPBE met it. Trends between faces are barely tested. No measured case had a halogen, a precursor or a large ligand, or was on Mo or a silicide."], "members": [{"member": "Rh(111)", "rev-vdW-DF2": 1.36, "r²SCAN+rVV10": 1.5, "optB88-vdW": 1.37, "RPBE": 1.31}, {"member": "Ru(0001)", "rev-vdW-DF2": 1.56, "r²SCAN+rVV10": 1.81, "optB88-vdW": 1.55, "RPBE": 1.45}, {"member": "Ru(10-11)", "rev-vdW-DF2": 1.38, "r²SCAN+rVV10": 1.46, "optB88-vdW": 1.42, "RPBE": 1.44}], "agreement": {"margin": 0.05, "all methods but RPBE": {"on_each_member's_sign": {"agree": 3, "disagree": 0}, "on_each_pair's_order": {"agree": 2, "disagree": 0, "too_close_to_tell": 1}}, "all methods": {"on_each_member's_sign": {"agree": 3, "disagree": 0}, "on_each_pair's_order": {"agree": 1, "disagree": 0, "too_close_to_tell": 2}}, "r²SCAN+rVV10 against rev-vdW-DF2": {"on_each_member's_sign": {"agree": 3, "disagree": 0}, "on_each_pair's_order": {"agree": 2, "disagree": 0, "too_close_to_tell": 1}, "mean_difference": 0.157, "mean_absolute_difference_as_percent_of_the_mean_size": 10.9, "mean_absolute_difference_in_changes_between_members_as_percent_of_their_mean_size": 85.0}, "optB88-vdW against rev-vdW-DF2": {"on_each_member's_sign": {"agree": 3, "disagree": 0}, "on_each_pair's_order": {"agree": 2, "disagree": 0, "too_close_to_tell": 1}, "mean_difference": 0.0133, "mean_absolute_difference_as_percent_of_the_mean_size": 1.4, "mean_absolute_difference_in_changes_between_members_as_percent_of_their_mean_size": 25.0}, "RPBE against rev-vdW-DF2": {"on_each_member's_sign": {"agree": 3, "disagree": 0}, "on_each_pair's_order": {"agree": 1, "disagree": 0, "too_close_to_tell": 2}, "mean_difference": -0.0333, "mean_absolute_difference_as_percent_of_the_mean_size": 5.1, "mean_absolute_difference_in_changes_between_members_as_percent_of_their_mean_size": 85.0}}}]}